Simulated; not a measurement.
{"material": "Pnma GeSe(100) on Cmc2₁ Si₂N₂O(110)", "family": "junctions of semiconductors and insulators", "design": {"substrate": "Si2N2O", "film": "GeSe", "fit": 1}, "method": "One abrupt interface between two stoichiometric slabs in vacuum, at 0 K, with the film strained to the substrate. Indices are on the axes of each space group's standard setting. Each crystal was relaxed beforehand in r²SCAN+rVV10 in VASP. The learned potential PET-MAD ranked its faces and endings, and with D3 chose the arrangement, and but for magnetic metals and some other magnets set the film's thinning and inner displacements and each slab's far face, which DFT holds as they are. r²SCAN+rVV10 in our DFT code (PAW, 480 eV, dipole correction) relaxed up to 6 Å on each side of the interface, and the same atoms of each slab alone, for up to three pairs of endings. The values are those of the pair with the highest work of separation less the cost of its two cuts, which is the potential's less what the bare slabs gain in DFT. Band edges are those of the unstrained bulk crystals in HSE06, plus any spin–orbit shift from r²SCAN in VASP, lined up by the atoms' potentials in each slab's middle, and followed to the interface along any field there.", "check_against_measurements": {"summary": "The valence offsets were compared with published measurements on 103 pairs, whatever face was measured, and the conduction offsets on 40, many of them derived from measured gaps. They were 0.91 and 0.93 eV off (root mean square). Half of the valence offsets were within 0.38 eV, but 19 missed by over 1 eV, and the worst by 3.9 eV. Sorted afterwards, those with a face that is said to be made neutral by a partly filled plane, or with a warning of a field, did no better than predicting no change, and those with a gap of over 6 eV were about 1.2 eV off. The work and the dipole are unchecked. About a fifth of the library was added after this comparison: most of its magnets, ordered alloys and semimetals, every crystal of over 24 atoms, and those with Pr, Nd or a noble gas.", "properties": {"valence offset": {"bar": "missed, with a mean error in a change of 0.92 eV, against a bar of 0.35 and 1.76 for predicting no change", "least_change_taken_as_resolved": "0.95 eV"}, "conduction offset": {"bar": "missed, with a mean error in a change of 0.70 eV, against a bar of 0.35 and 1.42 for predicting no change", "least_change_taken_as_resolved": "0.95 eV"}}}, "warnings": ["Nothing tests how far the two crystals would react in time, or whether this interface could be grown. Other faces, endings or oxygen contents can give very different values."], "caution": "Some of these results are doubtful; see the notes after them.", "substrate": {"formula": "Si2N2O", "space_group": "Cmc2_1", "lattice_lengths_A": [8.874, 5.489, 4.849], "face": "(110)", "cells_in_the_ending": 1, "outer_planes_before_relaxing": "SiN, O at 0.6 Å, N at 1.2 Å, Si₂ at 1.6 Å", "on_the_relaxed_bare_face": "each element's outermost atom lies at a depth of 0.0 Å for N, 0.4 Å for Si and 0.5 Å for O", "hse06_gap_eV": 6.65, "r2scan_rvv10_gap_without_spin_orbit_coupling_eV": 5.54, "spin_orbit_coupling_included": false, "bare_ionisation_energy_eV": 7.83, "bare_electron_affinity_eV": 1.18}, "film": {"formula": "GeSe", "space_group": "Pnma", "lattice_lengths_A": [10.904, 3.785, 4.571], "face": "(100)", "cells_in_the_ending": 1, "outer_planes_before_relaxing": "GeSe, GeSe at 2.6 Å", "on_the_relaxed_bare_face": "each element's outermost atom lies at a depth of 0.0 Å for Ge and 0.2 Å for Se", "note": "The lattice lengths are the unstrained crystal's, and the bare levels the strained film's.", "hse06_gap_eV": 1.33, "r2scan_rvv10_gap_without_spin_orbit_coupling_eV": 1.04, "spin_orbit_coupling_included": true, "bare_ionisation_energy_eV": 4.9, "bare_electron_affinity_eV": 3.57}, "fit": "6 cells of GeSe(100) on 4 of Si₂N₂O(110), with [012] along [001], in 101.2 Å² and 280 atoms; the film is strained by +1.7% and −4.1% in the plane and +0.9% along its normal", "values": {"valence_offset_eV": 2.24, "conduction_offset_eV": -3.08, "work_of_separation_J_per_m2": 1.02, "shortest_distance_across_A": 1.91, "interface_dipole_eV": -0.69, "alignment": "straddling (type I), with the lower conduction edge in GeSe and the higher valence edge in GeSe"}, "standard_errors": {}, "definitions": {"valence_offset_eV": "The film's valence edge less the substrate's.", "conduction_offset_eV": "The film's conduction edge less the substrate's.", "work_of_separation_J_per_m2": "The energy to part the interface into two relaxed slabs, with the film still strained.", "shortest_distance_across_A": "The shortest distance between an atom of the substrate and one of the film.", "interface_dipole_eV": "How far joining raises the film's levels against the substrate's, from where a common vacuum level puts them."}, "search": ["the learned potential PET-MAD, with D3's dispersion, relaxed 32 placings, and has a work of separation of 0.97 J/m² for this one", "Si₂N₂O ends, before relaxing and in one cell of its face, in SiN, O at 0.6 Å, N at 1.2 Å, Si₂ at 1.6 Å", "GeSe ends, before relaxing and in one cell of its face, in GeSe, GeSe at 2.6 Å"], "other_endings": [], "bonding": "shortest distance across 1.91 Å (Ge–N, the film's atom first); contacts within 1.17 times their covalent radii and 0.7 Å of both atoms' shortest: Ge–N 4.0 per nm² at 1.91–1.97 Å, Se–Si 2.0 per nm² at 2.30–2.33 Å, Ge–Si 2.0 per nm² at 2.46–2.53 Å", "structure": {"cell_A": [[-9.698, 0.0, 0.0], [-4.849, -10.435, 0.0], [0.0, 0.0, 57.6]], "symbols": "N Si O N Si Si N O Si N N Si O N Si Si N O Si N N Si O N Si Si N O Si N N Si O N Si Si N O Si N N Si O N Si Si N O Si N N Si O N Si Si N O Si N N Si O N Si Si N O Si N N Si O N Si Si N O Si N N Si O N Si Si N O Si N N Si O N Si Si N O Si N N Si O N Si Si N O Si N N Si O N Si Si N O Si N N Si O N Si Si N O Si N N Si O N Si Si N O Si N N Si O N Si Si N O Si N N Si O N Si Si N O Si N Ge Se Se Ge Ge Se Se Ge Ge Se Se Ge Ge Se Se Ge Ge Se Se Ge Ge Se Se Ge Ge Se Se Ge Ge Se Se Ge Ge Se Se Ge Ge Se Se Ge Ge Se Se Ge Ge Se Se Ge Ge Se Se Ge Ge Se Se Ge Ge Se Se Ge Ge Se Se Ge Ge Se Se Ge Ge Se Se Ge Ge Se Se Ge Ge Se Se Ge Ge Se Se Ge Ge Se Se Ge Ge Se Se Ge Ge Se Se Ge Ge Se Se Ge Ge Se Se Ge Ge Se Se Ge Ge Se Se Ge Ge Se Se Ge Ge Se Se Ge", "substrate_atoms": 160, "positions_from_the_learned_potential_A": [[-8.97, -2.96, 6.52], [-7.47, -2.6, 6.94], [-6.88, -1.11, 7.05], [-6.52, -3.76, 7.68], [-4.82, -3.53, 7.92], [-12.12, -10.43, 8.2], [-8.95, -5.03, 8.49], [-9.48, -2.45, 9.15], [-4.85, -0.9, 9.61], [-6.53, -0.51, 9.66], [-8.95, -0.71, 11.14], [-7.28, -0.34, 11.21], [-7.02, -4.04, 11.74], [-6.52, -1.44, 12.3], [-4.85, -1.21, 12.61], [-7.27, -2.89, 12.85], [-8.95, -2.66, 13.17], [-9.44, -0.06, 13.73], [-4.85, -3.76, 14.26], [-6.52, -3.38, 14.33], [-8.95, -3.61, 15.81], [-7.27, -3.23, 15.87], [-7.02, -1.71, 16.41], [-6.52, -4.33, 16.97], [-4.85, -4.1, 17.28], [-7.27, -0.56, 17.52], [-8.95, -0.33, 17.84], [-9.44, -2.95, 18.4], [-4.85, -1.44, 18.93], [-6.52, -1.04, 19.0], [-8.94, -1.25, 20.5], [-7.26, -0.87, 20.55], [-7.04, -4.6, 21.11], [-6.5, -1.99, 21.62], [-4.82, -1.81, 21.94], [-7.24, -3.42, 22.22], [-8.92, -3.16, 22.54], [-9.43, -0.56, 23.13], [-4.84, -4.37, 23.63], [-6.49, -3.84, 23.73], [-4.12, -2.96, 6.52], [-2.62, -2.6, 6.94], [-2.03, -1.11, 7.05], [-11.37, -3.76, 7.68], [-9.67, -3.53, 7.92], [-7.27, -10.43, 8.2], [-4.1, -5.03, 8.49], [-4.63, -2.45, 9.15], [-9.7, -0.9, 9.61], [-1.68, -0.51, 9.66], [-4.1, -0.71, 11.14], [-2.43, -0.34, 11.21], [-2.17, -4.04, 11.74], [-1.68, -1.44, 12.3], [-9.7, -1.21, 12.61], [-2.43, -2.89, 12.85], [-4.1, -2.66, 13.17], [-4.59, -0.06, 13.73], [-9.7, -3.76, 14.26], [-1.68, -3.38, 14.33], [-4.1, -3.61, 15.81], [-2.43, -3.23, 15.87], [-2.17, -1.71, 16.41], [-11.37, -4.33, 16.97], [-9.7, -4.1, 17.28], [-2.43, -0.56, 17.52], [-4.1, -0.33, 17.84], [-4.59, -2.95, 18.4], [-9.69, -1.43, 18.94], [-1.67, -1.08, 18.99], [-4.08, -1.35, 20.46], [-2.42, -0.94, 20.52], [-2.18, -4.58, 21.06], [-1.66, -1.98, 21.68], [-9.68, -1.72, 21.99], [-2.38, -3.45, 22.23], [-4.07, -3.24, 22.55], [-4.52, -0.63, 22.99], [-9.63, -4.33, 23.61], [-11.29, -3.98, 23.69], [-8.97, -8.18, 6.52], [-7.47, -7.81, 6.94], [-6.88, -6.33, 7.05], [-6.52, -8.97, 7.68], [-4.82, -8.75, 7.92], [-7.27, -5.21, 8.2], [-8.95, -10.25, 8.49], [-9.48, -7.67, 9.15], [-4.85, -6.12, 9.61], [-6.53, -5.72, 9.66], [-8.95, -5.93, 11.14], [-7.28, -5.56, 11.21], [-7.02, -9.26, 11.74], [-6.52, -6.66, 12.3], [-4.85, -6.43, 12.61], [-7.27, -8.11, 12.85], [-8.95, -7.88, 13.17], [-9.44, -5.28, 13.73], [-4.85, -8.98, 14.26], [-6.52, -8.59, 14.33], [-8.95, -8.83, 15.81], [-7.27, -8.44, 15.87], [-7.02, -6.93, 16.41], [-6.52, -9.55, 16.97], [-4.85, -9.32, 17.28], [-7.27, -5.78, 17.52], [-8.95, -5.55, 17.84], [-9.44, -8.16, 18.4], [-4.85, -6.65, 18.92], [-6.52, -6.24, 18.99], [-8.96, -6.49, 20.46], [-7.29, -6.09, 20.52], [-7.08, -9.83, 20.96], [-6.54, -7.24, 21.54], [-4.88, -7.02, 21.9], [-7.32, -8.68, 22.08], [-8.97, -8.43, 22.48], [-9.32, -5.81, 23.02], [-4.95, -9.46, 23.57], [-6.6, -9.12, 23.54], [-4.12, -8.18, 6.52], [-12.32, -7.81, 6.94], [-11.73, -6.33, 7.05], [-11.37, -8.97, 7.68], [-9.67, -8.75, 7.92], [-2.42, -5.21, 8.2], [-13.8, -10.25, 8.49], [-4.63, -7.67, 9.15], [-9.7, -6.12, 9.61], [-11.38, -5.72, 9.66], [-4.1, -5.93, 11.14], [-12.13, -5.56, 11.21], [-11.87, -9.26, 11.74], [-11.37, -6.66, 12.3], [-9.7, -6.43, 12.61], [-12.12, -8.11, 12.85], [-4.1, -7.88, 13.17], [-4.59, -5.28, 13.73], [-9.7, -8.98, 14.26], [-11.37, -8.59, 14.33], [-13.8, -8.83, 15.81], [-12.12, -8.44, 15.87], [-11.87, -6.93, 16.41], [-11.37, -9.55, 16.97], [-9.7, -9.32, 17.28], [-12.12, -5.78, 17.52], [-4.1, -5.55, 17.84], [-4.59, -8.16, 18.4], [-9.71, -6.65, 18.93], [-11.38, -6.27, 19.0], [-4.1, -6.49, 20.46], [-12.12, -6.1, 20.55], [-11.87, -9.79, 21.08], [-11.38, -7.18, 21.68], [-9.7, -6.97, 21.95], [-12.11, -8.66, 22.24], [-4.1, -8.42, 22.5], [-4.75, -5.86, 23.03], [-9.7, -9.59, 23.55], [-11.34, -9.17, 23.67], [-2.25, -3.15, 51.08], [-1.5, -0.7, 50.91], [-2.71, -3.31, 48.6], [-5.07, -2.28, 48.42], [-10.86, -2.62, 45.54], [-3.51, -1.58, 45.29], [-4.72, -4.19, 43.03], [-3.99, -1.74, 42.78], [-2.27, -3.14, 40.03], [-1.54, -0.7, 39.79], [-2.75, -3.3, 37.52], [-5.1, -2.27, 37.28], [-10.86, -2.62, 34.53], [-3.51, -1.58, 34.28], [-4.72, -4.19, 32.02], [-3.99, -1.74, 31.77], [-1.9, -3.08, 29.27], [-1.3, -0.55, 28.65], [-2.72, -3.09, 26.75], [-5.12, -2.42, 26.45], [-10.33, -6.62, 51.08], [-9.59, -4.18, 50.91], [-10.79, -6.79, 48.6], [-3.45, -5.76, 48.42], [-9.24, -6.1, 45.54], [-11.59, -5.06, 45.29], [-12.8, -7.66, 43.03], [-12.08, -5.22, 42.78], [-10.35, -6.61, 40.03], [-9.62, -4.17, 39.79], [-10.84, -6.78, 37.52], [-3.48, -5.75, 37.28], [-9.24, -6.1, 34.53], [-11.59, -5.06, 34.28], [-12.8, -7.66, 32.02], [-12.08, -5.22, 31.77], [-10.31, -6.42, 28.57], [-9.46, -4.1, 28.65], [-10.96, -6.39, 25.88], [-2.76, -4.69, 25.02], [-6.29, -4.89, 51.08], [-5.55, -2.44, 50.91], [-6.75, -5.05, 48.6], [-9.11, -4.02, 48.42], [-5.2, -4.36, 45.54], [-7.55, -3.32, 45.29], [-8.76, -5.92, 43.03], [-8.04, -3.48, 42.78], [-6.31, -4.87, 40.03], [-5.58, -2.43, 39.79], [-6.79, -5.04, 37.52], [-9.14, -4.01, 37.28], [-5.2, -4.36, 34.53], [-7.55, -3.32, 34.28], [-8.76, -5.92, 32.02], [-8.04, -3.48, 31.77], [-6.09, -4.8, 29.16], [-5.43, -2.21, 28.88], [-6.15, -4.93, 26.55], [-7.79, -3.89, 25.18], [-8.72, -10.1, 51.08], [-7.97, -7.66, 50.91], [-9.17, -10.27, 48.6], [-11.54, -9.24, 48.42], [-7.63, -9.58, 45.54], [-9.98, -8.54, 45.29], [-6.34, -0.71, 43.03], [-10.46, -8.7, 42.78], [-8.73, -10.09, 40.03], [-8.01, -7.65, 39.79], [-9.22, -10.26, 37.52], [-11.56, -9.23, 37.28], [-7.63, -9.58, 34.53], [-9.98, -8.54, 34.28], [-6.34, -0.71, 32.02], [-10.46, -8.7, 31.77], [-8.42, -9.64, 29.32], [-7.91, -7.45, 28.49], [-8.97, -9.65, 25.71], [-11.63, -8.93, 25.6], [-4.68, -8.36, 51.08], [-3.93, -5.92, 50.91], [-5.13, -8.53, 48.6], [-7.49, -7.5, 48.42], [-13.28, -7.84, 45.54], [-5.94, -6.8, 45.29], [-7.15, -9.4, 43.03], [-6.42, -6.96, 42.78], [-4.69, -8.35, 40.03], [-3.97, -5.91, 39.79], [-5.18, -8.52, 37.52], [-7.52, -7.49, 37.28], [-13.28, -7.84, 34.53], [-5.94, -6.8, 34.28], [-7.15, -9.4, 32.02], [-6.42, -6.96, 31.77], [-4.32, -8.18, 29.51], [-3.86, -5.89, 28.73], [-4.68, -8.85, 25.78], [-7.11, -7.93, 25.05], [-7.91, -1.41, 51.08], [-12.01, -9.4, 50.91], [-8.36, -1.57, 48.6], [-1.03, -0.54, 48.42], [-6.82, -0.88, 45.54], [-14.02, -10.27, 45.29], [-10.38, -2.45, 43.03], [-9.65, -0.0, 42.78], [-7.93, -1.4, 40.03], [-12.05, -9.39, 39.79], [-8.41, -1.56, 37.52], [-1.06, -0.53, 37.28], [-6.82, -0.88, 34.53], [-14.02, -10.27, 34.28], [-10.38, -2.45, 32.02], [-9.65, -0.0, 31.77], [-7.83, -1.26, 28.78], [-11.93, -9.29, 28.75], [-8.11, -1.61, 26.11], [-0.99, -0.89, 26.16]], "relaxed_positions_A": [[-8.97, -2.96, 6.52], [-7.47, -2.6, 6.94], [-6.88, -1.11, 7.05], [-6.52, -3.76, 7.68], [-4.82, -3.53, 7.92], [-12.12, -10.43, 8.2], [-8.95, -5.03, 8.49], [-9.48, -2.45, 9.15], [-4.85, -0.9, 9.61], [-6.53, -0.51, 9.66], [-8.95, -0.71, 11.14], [-7.28, -0.34, 11.21], [-7.02, -4.04, 11.74], [-6.52, -1.44, 12.3], [-4.85, -1.21, 12.61], [-7.27, -2.89, 12.85], [-8.95, -2.66, 13.17], [-9.44, -0.06, 13.73], [-4.85, -3.76, 14.26], [-6.52, -3.38, 14.33], [-8.95, -3.61, 15.81], [-7.27, -3.23, 15.87], [-7.02, -1.71, 16.41], [-6.52, -4.33, 16.97], [-4.85, -4.1, 17.28], [-7.27, -0.56, 17.52], [-8.95, -0.33, 17.84], [-9.44, -2.95, 18.4], [-4.85, -1.44, 18.93], [-6.52, -1.04, 19.0], [-8.95, -1.25, 20.5], [-7.26, -0.86, 20.55], [-7.03, -4.59, 21.11], [-6.51, -1.98, 21.64], [-4.83, -1.81, 21.94], [-7.25, -3.42, 22.22], [-8.93, -3.17, 22.53], [-9.42, -0.57, 23.14], [-4.86, -4.36, 23.64], [-6.51, -3.85, 23.73], [-4.12, -2.96, 6.52], [-2.62, -2.6, 6.94], [-2.03, -1.11, 7.05], [-11.37, -3.76, 7.68], [-9.67, -3.53, 7.92], [-7.27, -10.43, 8.2], [-4.1, -5.03, 8.49], [-4.63, -2.45, 9.15], [-9.7, -0.9, 9.61], [-1.68, -0.51, 9.66], [-4.1, -0.71, 11.14], [-2.43, -0.34, 11.21], [-2.17, -4.04, 11.74], [-1.68, -1.44, 12.3], [-9.7, -1.21, 12.61], [-2.43, -2.89, 12.85], [-4.1, -2.66, 13.17], [-4.59, -0.06, 13.73], [-9.7, -3.76, 14.26], [-1.68, -3.38, 14.33], [-4.1, -3.61, 15.81], [-2.43, -3.23, 15.87], [-2.17, -1.71, 16.41], [-11.37, -4.33, 16.97], [-9.7, -4.1, 17.28], [-2.43, -0.56, 17.52], [-4.1, -0.33, 17.84], [-4.59, -2.95, 18.4], [-9.69, -1.43, 18.94], [-1.67, -1.08, 18.99], [-4.09, -1.35, 20.46], [-2.43, -0.92, 20.52], [-2.18, -4.57, 21.07], [-1.66, -1.97, 21.68], [-9.68, -1.72, 21.99], [-2.39, -3.44, 22.23], [-4.08, -3.24, 22.55], [-4.51, -0.64, 23.01], [-9.64, -4.33, 23.61], [-11.31, -3.96, 23.7], [-8.97, -8.18, 6.52], [-7.47, -7.81, 6.94], [-6.88, -6.33, 7.05], [-6.52, -8.97, 7.68], [-4.82, -8.75, 7.92], [-7.27, -5.21, 8.2], [-8.95, -10.25, 8.49], [-9.48, -7.67, 9.15], [-4.85, -6.12, 9.61], [-6.53, -5.72, 9.66], [-8.95, -5.93, 11.14], [-7.28, -5.56, 11.21], [-7.02, -9.26, 11.74], [-6.52, -6.66, 12.3], [-4.85, -6.43, 12.61], [-7.27, -8.11, 12.85], [-8.95, -7.88, 13.17], [-9.44, -5.28, 13.73], [-4.85, -8.98, 14.26], [-6.52, -8.59, 14.33], [-8.95, -8.83, 15.81], [-7.27, -8.44, 15.87], [-7.02, -6.93, 16.41], [-6.52, -9.55, 16.97], [-4.85, -9.32, 17.28], [-7.27, -5.78, 17.52], [-8.95, -5.55, 17.84], [-9.44, -8.16, 18.4], [-4.85, -6.65, 18.93], [-6.52, -6.24, 18.99], [-8.96, -6.48, 20.47], [-7.29, -6.08, 20.53], [-7.08, -9.81, 20.94], [-6.54, -7.23, 21.56], [-4.88, -7.01, 21.92], [-7.32, -8.68, 22.08], [-8.97, -8.44, 22.48], [-9.32, -5.82, 23.04], [-4.95, -9.48, 23.57], [-6.6, -9.14, 23.53], [-4.12, -8.18, 6.52], [-12.32, -7.81, 6.94], [-11.73, -6.33, 7.05], [-11.37, -8.97, 7.68], [-9.67, -8.75, 7.92], [-2.42, -5.21, 8.2], [-13.8, -10.25, 8.49], [-4.63, -7.67, 9.15], [-9.7, -6.12, 9.61], [-11.38, -5.72, 9.66], [-4.1, -5.93, 11.14], [-12.13, -5.56, 11.21], [-11.87, -9.26, 11.74], [-11.37, -6.66, 12.3], [-9.7, -6.43, 12.61], [-12.12, -8.11, 12.85], [-4.1, -7.88, 13.17], [-4.59, -5.28, 13.73], [-9.7, -8.98, 14.26], [-11.37, -8.59, 14.33], [-13.8, -8.83, 15.81], [-12.12, -8.44, 15.87], [-11.87, -6.93, 16.41], [-11.37, -9.55, 16.97], [-9.7, -9.32, 17.28], [-12.12, -5.78, 17.52], [-4.1, -5.55, 17.84], [-4.59, -8.16, 18.4], [-9.71, -6.65, 18.93], [-11.38, -6.26, 19.01], [-4.1, -6.49, 20.48], [-12.13, -6.09, 20.55], [-11.87, -9.78, 21.08], [-11.39, -7.17, 21.68], [-9.7, -6.97, 21.95], [-12.11, -8.66, 22.25], [-4.1, -8.42, 22.52], [-4.72, -5.88, 23.07], [-9.7, -9.59, 23.55], [-11.34, -9.18, 23.68], [-2.2, -3.11, 51.0], [-1.45, -0.67, 50.82], [-2.65, -3.28, 48.51], [-5.02, -2.25, 48.34], [-10.81, -2.59, 45.45], [-3.46, -1.55, 45.21], [-4.67, -4.15, 42.94], [-3.94, -1.71, 42.69], [-2.21, -3.1, 39.95], [-1.49, -0.66, 39.7], [-2.7, -3.27, 37.44], [-5.04, -2.24, 37.19], [-10.81, -2.59, 34.45], [-3.46, -1.55, 34.2], [-4.67, -4.15, 31.94], [-3.94, -1.71, 31.69], [-1.89, -3.05, 29.31], [-1.33, -0.53, 28.66], [-2.74, -3.03, 26.79], [-5.15, -2.42, 26.43], [-10.28, -6.59, 51.0], [-9.53, -4.14, 50.82], [-10.73, -6.75, 48.51], [-3.4, -5.72, 48.34], [-9.19, -6.06, 45.45], [-11.54, -5.02, 45.21], [-12.75, -7.63, 42.94], [-12.02, -5.19, 42.69], [-10.3, -6.58, 39.95], [-9.57, -4.14, 39.7], [-10.78, -6.75, 37.44], [-3.43, -5.72, 37.19], [-9.19, -6.06, 34.45], [-11.54, -5.02, 34.2], [-12.75, -7.63, 31.94], [-12.02, -5.19, 31.69], [-10.32, -6.43, 28.6], [-9.45, -4.1, 28.69], [-10.97, -6.36, 25.88], [-2.77, -4.64, 25.05], [-6.24, -4.85, 51.0], [-5.49, -2.41, 50.82], [-6.69, -5.02, 48.51], [-9.06, -3.98, 48.34], [-5.15, -4.33, 45.45], [-7.5, -3.28, 45.21], [-8.71, -5.89, 42.94], [-7.98, -3.45, 42.69], [-6.26, -4.84, 39.95], [-5.53, -2.4, 39.7], [-6.74, -5.01, 37.44], [-9.08, -3.98, 37.19], [-5.15, -4.33, 34.45], [-7.5, -3.28, 34.2], [-8.71, -5.89, 31.94], [-7.98, -3.45, 31.69], [-6.08, -4.79, 29.13], [-5.46, -2.2, 28.86], [-6.16, -4.97, 26.55], [-7.8, -3.9, 25.19], [-8.66, -10.07, 51.0], [-7.92, -7.62, 50.82], [-9.12, -10.23, 48.51], [-11.48, -9.2, 48.34], [-7.57, -9.54, 45.45], [-9.92, -8.5, 45.21], [-6.29, -0.67, 42.94], [-10.41, -8.67, 42.69], [-8.68, -10.06, 39.95], [-7.95, -7.62, 39.7], [-9.16, -10.23, 37.44], [-11.51, -9.19, 37.19], [-7.57, -9.54, 34.45], [-9.92, -8.5, 34.2], [-6.29, -0.67, 31.94], [-10.41, -8.67, 31.69], [-8.4, -9.65, 29.39], [-7.93, -7.47, 28.51], [-8.99, -9.65, 25.74], [-11.62, -8.91, 25.61], [-4.62, -8.33, 51.0], [-3.87, -5.88, 50.82], [-5.08, -8.49, 48.51], [-7.44, -7.46, 48.34], [-13.23, -7.8, 45.45], [-5.88, -6.76, 45.21], [-7.09, -9.37, 42.94], [-6.36, -6.93, 42.69], [-4.64, -8.32, 39.95], [-3.91, -5.88, 39.7], [-5.12, -8.49, 37.44], [-7.47, -7.45, 37.19], [-13.23, -7.8, 34.45], [-5.88, -6.76, 34.2], [-7.09, -9.37, 31.94], [-6.36, -6.93, 31.69], [-4.28, -8.16, 29.49], [-3.83, -5.86, 28.72], [-4.75, -8.87, 25.81], [-7.09, -7.97, 25.03], [-7.85, -1.37, 51.0], [-11.96, -9.36, 50.82], [-8.31, -1.54, 48.51], [-0.97, -0.51, 48.34], [-6.76, -0.85, 45.45], [-13.96, -10.24, 45.21], [-10.33, -2.41, 42.94], [-9.6, 0.03, 42.69], [-7.87, -1.36, 39.95], [-11.99, -9.36, 39.7], [-8.36, -1.53, 37.44], [-1.0, -0.5, 37.19], [-6.76, -0.85, 34.45], [-13.96, -10.24, 34.2], [-10.33, -2.41, 31.94], [-9.6, 0.03, 31.69], [-7.86, -1.28, 28.79], [-11.91, -9.31, 28.77], [-8.09, -1.61, 26.12], [-0.99, -0.89, 26.15]], "largest_force_eV_per_A": 0.017}, "notes_on_the_results": {"warnings": ["The joined cell has rearranged, moving an atom of Ge in GeSe by 1.7 Å, and another search could end elsewhere.", "The calculated cell of GeSe differs in shape from its measured one by over 5%, so the fit and the strains may not be the real crystal's."]}, "run_times": ["structure search with the learned potential PET-MAD and D3 (280 atoms): 868 s on 16 vCPUs (AMD EPYC).", "r²SCAN+rVV10 potentials and edges of a bulk crystal in our DFT code, 2 runs (8 to 10 atoms): 7 to 12 s each on 16 vCPUs (AMD EPYC).", "HSE06 band edges of a bulk crystal in our DFT code, 2 runs (8 to 10 atoms): 7 to 10 s each on 16 vCPUs (AMD EPYC).", "r²SCAN+rVV10 relaxation of a slab in our DFT code, 3 runs (120 to 280 atoms): 55 to 1,670 s each on 16 vCPUs (AMD EPYC, Intel Xeon).", "r²SCAN+rVV10 single point of a slab in our DFT code (280 atoms): 292 s on 60 vCPUs (Intel Xeon).", "r²SCAN+rVV10 single point of a slab in our DFT code, 2 runs (120 to 160 atoms): 69 to 143 s each on 16 vCPUs (AMD EPYC, Intel Xeon)."]}